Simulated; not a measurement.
{"formula": "Ca3Co2Ge7", "space_group": "Cmmm", "property": "relaxed structure and formation energy", "method": {"name": "r²SCAN", "program": "dft", "known_error": "On alloys and other crystals with few anions or none in our tests, it missed measured formation enthalpies by 0.05 eV per atom and volumes by 1.5% on average. Its competing phases and elements may have used any of our builds. Put on one zero, their energies agreed within 0.13 meV per atom in nine of ten, but about one magnetic run in fifty ended in another state."}, "notes": ["A learned potential took the relaxation's first steps, and DFT finished it. No distortion of lower symmetry was looked for, except any that an order of spins or orbitals brings, so the crystal may be unstable against one.", "The hull is built from a list of measured and predicted phases of these elements, in the same method. Most of those were relaxed by a learned potential and then loosely by DFT, which in a few left the potential's cell as it was.", "In our tests the cohesive energies of 22 transition metals missed by 0.4 eV per atom on average, and a compound carries its elements' errors in proportion.", "The states at the Fermi level are averaged over about 0.1 eV.", "A label such as Ca1 counts that element's sites, in the structure's order.", "The formation energy is relative to fcc Ca, ferromagnetic fcc Co (lower in r²SCAN than its usual form) and diamond Ge.", "Our list of phases has no other structure of this formula, so none was compared.", "r²SCAN puts the magnetic metals Cr, Fe and Co too low in energy beside many of their compounds, so one that has been made can seem unstable, most of all where that element is among its competing phases. In our tests, the formation energies of CoSb, Co₂P, Zr₂Co, HfCo₂, FeGe, FeSi and Cr₃Si lay about 0.1 to 0.2 eV per atom above measured ones, but those of Pt's alloys with Cr or Fe (CrPt₃, FePt, FePt₃ and Fe₃Pt) lay about as far below."], "structure": {"cell": {"a": 4.162, "b": 25.061, "c": 4.289}, "sites": [["Ca", "2a", 0, 0, 0], ["Ca", "4j", 0, 0.3165, 0.5], ["Co", "4i", 0, 0.1276, 0], ["Ge", "2c", 0.5, 0, 0.5], ["Ge", "4i", 0, 0.2193, 0], ["Ge", "4i", 0, 0.4118, 0], ["Ge", "4j", 0, 0.0882, 0.5]], "relaxed_in": "r²SCAN", "before_relaxation": {"source": "a calculated one from the Alexandria database", "space_group": "Cmmm", "cell": {"a": 4.217, "b": 25.247, "c": 4.307}, "sites": [["Ca", "2a", 0, 0, 0], ["Ca", "4j", 0, 0.3169, 0.5], ["Co", "4i", 0, 0.1276, 0], ["Ge", "2c", 0.5, 0, 0.5], ["Ge", "4i", 0, 0.2194, 0], ["Ge", "4i", 0, 0.4125, 0], ["Ge", "4j", 0, 0.0874, 0.5]]}}, "values": {"formation_energy_eV_per_atom": -0.371, "energy_above_hull_meV_per_atom": 79, "cohesive_energy_eV_per_atom": 3.94, "band_gap_eV": 0.0, "states_at_fermi_level_per_eV_per_atom": 0.49, "unenhanced_sommerfeld_coefficient_mJ_per_K2_per_mol_of_atoms": 1.16, "density_g_per_cm3": 5.54, "volume_Å3_per_atom": 18.64, "magnetic_order": "none", "dimensions_of_bonding": 3, "is_polar": false, "nearest_neighbours_Å": {"Co–Ge": 2.3, "Ca–Ge": 2.99}, "neighbours": {"Ca1": "12 Ge (4 at 2.99, 4 at 3.04 and 4 at 3.08 Å) and 2 Co at 3.20 Å", "Ca2": "10 Ge at 3.12 to 3.25 Å and 4 Co at 3.30 Å", "Co": "5 Ge (3 at 2.30 and 2 at 2.36 Å) and 5 Ca (1 at 3.20 and 4 at 3.30 Å)", "Ge1": "4 Ca at 2.99 Å and 8 Ge (4 at 3.04 and 4 at 3.08 Å) [cuboctahedron]", "Ge2": "1 Co at 2.30 Å, 2 Ge at 2.59 Å and 6 Ca (4 at 3.12 and 2 at 3.25 Å)", "Ge3 and Ge4": "2 Co at 2.30 to 2.36 Å (129 to 131° apart), 6 Ge at 2.99 to 3.08 Å and 4 Ca at 3.04 to 3.21 Å"}, "shortest_distances_of_other_pairs_Å": {"Ca–Ca": 3.93}, "lowest_mixture_of_other_formulas": [{"formula": "CaGe2", "space_group": "R-3m", "share_of_atoms": 0.625, "formation_energy_eV_per_atom": -0.56, "structure_is_from": "the Materials Project"}, {"formula": "CaCo2Ge2", "space_group": "I4/mmm", "share_of_atoms": 0.208, "formation_energy_eV_per_atom": -0.398, "structure_is_from": "the Materials Project"}, {"formula": "CoGe", "space_group": "Pnma", "share_of_atoms": 0.167, "formation_energy_eV_per_atom": -0.104, "structure_is_by_analogy": true}], "energy_above_that_mixture_meV_per_atom": 79}, "notes_on_the_results": {"notes": ["The relaxed crystal is itself among the listed phases, one from Alexandria.", "No lower state came from starting with parallel or opposed spins."]}, "run_times": {"relaxation_and_ground_state": ["The learned potential PET-OMat, first guess at the structure, which DFT may not use (12 atoms): 6 s on 4 vCPUs (AMD EPYC).", "r²SCAN single point, 7 runs (12 atoms): from 11 s (160 k-points, light settings) to 2.3 min (160 k-points, spin-polarised, light settings) on 4 vCPUs, summing to 5.7 min.", "r²SCAN single point, 6 runs: from 13 s (12 atoms, 480 k-points) to 32 s (24 atoms, 144 k-points, spin-polarised, light settings) on 16 vCPUs (AMD EPYC), summing to 2.3 min.", "r²SCAN relaxation, 2 runs (12 atoms, 5 steps): 14 s (243 k-points) and 33 s (480 k-points) on 16 vCPUs.", "r²SCAN single point with band energies (12 atoms, 200 k-points, bands at 179 k-points): 19 s on 16 vCPUs (AMD EPYC).", "Together these used 77 vCPU-minutes."]}}